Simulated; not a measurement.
{"formula": "In5GaBr6", "space_group": "C2/m", "property": "Bader charges", "method": {"name": "r²SCAN+rVV10, with Bader's analysis of the density", "program": "our DFT code", "known_error": "In our tests on over 100 crystals, our DFT code's and VASP's mean charges of an element differed by 0.01 e in the median, and by about 0.3 e at most, in perchlorates, where our DFT code's match a calculation with all the electrons."}, "notes": ["A Bader charge is not an oxidation state: in a salt it's usually smaller, and in an alloy it also counts how the atoms share the space.", "Our own script averages the atoms' charges, and gives any maximum of the density on a bond between two like atoms of a non-metal or metalloid to those atoms.", "The remaining notes are on the crystal's structure and ground state.", "The gap of a halide in r²SCAN+rVV10 is typically 25 to 35% too narrow, by our tests."], "caution": "The crystal's structure or ground state is in some doubt; see the notes after the results.", "structure": {"cell": {"a": 8.191, "b": 11.769, "c": 8.152, "beta": 101.37}, "sites": [["In", "2a", 0, 0, 0], ["In", "4g", 0, 0.3016, 0], ["In", "4h", 0, 0.1435, 0.5], ["Ga", "2d", 0, 0.5, 0.5], ["Br", "4i", 0.3047, 0, 0.8114], ["Br", "8j", 0.2147, 0.328, 0.7128]], "relaxed_in": "r²SCAN+rVV10", "starting_structure": "a calculated one from the Alexandria database"}, "values": {"mean_charges_e": {"In": 0.7, "Ga": 0.65, "Br": -0.69}, "mean_basin_volumes_Å3": {"In": 29.3, "Ga": 23.4, "Br": 35.8}}, "ground_state": {"method": "r²SCAN+rVV10", "program": "our DFT code", "energy_above_hull_meV_per_atom": 87, "magnetic_order": "none"}, "notes_on_the_results": {"notes": ["The remaining notes are on the crystal's structure and ground state.", "The crystal's relaxation moved far from the starting structure."]}, "run_times": {"this_property": ["Our DFT code, r²SCAN+rVV10 single point with Bader charges (12 atoms, 135 k-points): 16 s on 16 vCPUs (Intel Xeon)."]}}